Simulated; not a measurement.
{"formula": "CdGaON", "space_group": "Pca2_1", "property": "point defect", "of": {"defect": "C on N's site"}, "method": {"name": "DD-RSH-CAM supercell at one k-point, with the atoms held where r²SCAN left them after a search in PBEsol, and corrected for its size", "program": "VASP 6.6.1, with our DFT code for the band gap and the permittivities, and pydefect 0.10.1 for the correction", "known_error": "Four deep acceptors' levels were 0.4 to 1.2 eV deeper than measured."}, "notes": ["Charges from +1 to −1 were calculated, in a supercell of 64 atoms whose images lie 10.5 Å apart. There, at one mean-value k-point, away from Γ, VASP relaxed nine defect structures with PBEsol, and then, with r²SCAN, the best at each charge that the defect held. A relaxation stops, often at its first step in the second functional, once it is predicted to gain under 4 meV more in the first or 8 meV in the second, and that gain is counted. One that runs out of steps may have up to 50 meV left. The size correction (after Kumagai and Oba) uses a static permittivity of 10.1 to 12.8 by axis.", "VASP then ran DD-RSH-CAM on four of the defect's structures and on the perfect cell, with the atoms held. Those are the states that were stable in r²SCAN or might become so, and the hybrid hasn't tested any other charge. The valence-band top is the perfect cell's highest level, moved by r²SCAN's step from its k-point to the true top, and the gap of 2.1 eV is DD-RSH-CAM's by our DFT code. DD-RSH-CAM's share of exact exchange falls from 100% at short range to 18% at long range, which is the inverse of the crystal's electronic permittivity, and is half way between at 0.4 Å.", "Each charge's spin was chosen at a k-point that splits degenerate levels, and in PBEsol unless another came close there, so a higher one may be the true one. Only the nearest neighbours are listed, so longer bonds may be left out.", "In our tests on nine oxides of Zn, Cd or main-group metals, DD-RSH-CAM's gap was always wider than the measured one, by 0.7 eV on average. So this gap may be too wide, and levels may lie nearer one edge or both than is given.", "The remaining notes are on the crystal's structure and ground state.", "The gap of an oxide of Zn, Cd, In or tetravalent Sn in r²SCAN is often half the real one."], "caution": "Some of these results are doubtful; see the notes after them.", "structure": {"cell": {"a": 5.803, "b": 6.92, "c": 5.347}, "sites": [["Cd", "4a", 0.0711, 0.1448, 0], ["Ga", "4a", 0.0909, 0.6051, 0.0097], ["O", "4a", 0.0479, 0.1516, 0.4268], ["N", "4a", 0.1042, 0.5937, 0.3694]], "relaxed_in": "r²SCAN", "starting_structure": "a calculated one from the Open Quantum Materials Database"}, "values": {"host_band_gap_eV": 2.08, "stable_charges": [1, 0, -1], "transition_levels": [{"charges": "+1/0", "above_valence_band_eV": 0.84, "below_conduction_band_eV": 1.23}, {"charges": "0/-1", "above_valence_band_eV": 1.65, "below_conduction_band_eV": 0.43}]}, "ground_state": {"method": "r²SCAN", "program": "our DFT code", "energy_above_hull_meV_per_atom": 51, "magnetic_order": "none"}, "notes_on_the_results": {"notes": ["As the Fermi level rises through the gap, the defect's charge goes from +1 to 0, then −1. (+1/0) lies 0.84 eV above the valence-band top and 1.23 eV below the conduction-band bottom. (0/−1) lies 1.65 eV above the valence-band top and 0.43 eV below the conduction-band bottom.", "Counting from the valence-band top, the study from r²SCAN's energies, in HSE06's gap of 1.7 eV, has (+1/0) at 0.62 eV; (0/−1) at 1.26 eV. That puts (+1/0) 1.03 eV and (0/−1) 0.40 eV below HSE06's conduction-band bottom. Not all of that study's levels are settled.", "At a charge of −1, it has 3 Ga at 1.93 Å and 1 Cd at 2.16 Å, where N had 3 Ga at 1.93 Å and 1 Cd at 2.19 Å. At a charge of 0, with one unpaired electron and 46% of the atoms' spin on one C, it has 3 Ga at 1.95 to 1.98 Å and 1 Cd at 2.25 Å, where N had 3 Ga at 1.93 Å and 1 Cd at 2.19 Å. At a charge of +1, with two unpaired electrons and 42% of the atoms' spin on one C, it has 3 Ga at 1.98 to 2.03 Å and 1 Cd at 2.31 Å, where N had 3 Ga at 1.93 Å and 1 Cd at 2.19 Å.", "At a charge of +1, DD-RSH-CAM leaves a force of 1.1 eV/Å, net of any in the perfect cell, on an atom, so that state might gain up to some tenths of an eV by relaxing."]}, "run_times": {"this_property": ["Our DFT code, r²SCAN DFPT permittivity and Born charges with their ground state (16 atoms, 120 k-points, 1,188-point k-mesh for the density and further k-points of its own for the field's response): 6.1 min on 16 vCPUs (AMD EPYC).", "Our DFT code, RPA@r²SCAN dielectric matrix at one q-point with its ground state (16 atoms, 2 k-points, 896 empty bands, 150 eV screening cutoff): 16 s on 16 vCPUs (AMD EPYC).", "Our DFT code, DD-RSH-CAM single point (16 atoms, 90 k-points): 1.7 min on 16 vCPUs (AMD EPYC).", "Our DFT code, r²SCAN single point (16 atoms, 48 k-points): 13 s on 4 vCPUs (Intel Xeon 6975P-C).", "Our DFT code, HSE06 single point (16 atoms, 90 k-points): 99 s on 16 vCPUs (AMD EPYC).", "Our DFT code, r²SCAN single point with band energies (16 atoms, 108 k-points, bands at 4 k-points): 3 s on one H100 GPU.", "Our DFT code, r²SCAN DFPT Γ-point phonons, permittivity and Born charges with their ground state (16 atoms, 120 k-points, 1,188-point k-mesh for the density and further k-points of its own for the field's response): 8.2 min on 16 vCPUs (AMD EPYC).", "pydefect, finite-size charge corrections, 16 runs: 2 to 3 s each on 4 vCPUs, summing to 38 s.", "Its runs, timed or not, include those on the perfect crystal, and the semilocal search for the defect's structures."]}}